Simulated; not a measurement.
{"formula": "Y6SnGe2Te3", "space_group": "C2/m", "property": "electric field gradients and quadrupole couplings", "method": {"name": "r²SCAN+rVV10", "program": "dft", "known_error": "In our tests on 74 crystals, 83 quadrupole couplings of various elements lay typically 10% from the measured ones, and within 25% four times in five, though small ones can be far off."}, "notes": ["The gradients are for atoms at rest. Vzz is the tensor's principal value of largest size. A coupling is the size of eQVzz/h, for the isotope's tabulated quadrupole moment Q (Stone, IAEA, INDC(NDS)-0833, 2021). A site's number counts its element's sites in the structure's order.", "Spin–orbit coupling is left out, which can move the gradients at and beside Sn and Te. In our tests it moved some heavy elements' by next to nothing, and Bi's in Bi₂Se₃ by over half."], "caution": "Some of these results are doubtful; see the notes after them.", "values": {"sites": {"Y1": {"Vzz_1e21_V_per_m2": 0.73, "asymmetry": 0.83}, "Y2": {"Vzz_1e21_V_per_m2": 0.83, "asymmetry": 0.05}, "Y3": {"Vzz_1e21_V_per_m2": 0.64, "asymmetry": 0.0}, "Sn": {"Vzz_1e21_V_per_m2": 3.13, "asymmetry": 0.53}, "Ge": {"Vzz_1e21_V_per_m2": 0.79, "asymmetry": 0.07, "Vzz_axis": "at 66° to its shortest bond (to Y)", "isotope": "73Ge", "quadrupole_coupling_size_MHz": 3.76, "highest_NQR_line_MHz": 0.626}, "Te1": {"Vzz_1e21_V_per_m2": -2.53, "asymmetry": 0.28}, "Te2": {"Vzz_1e21_V_per_m2": 1.32, "asymmetry": 0.91}}}, "structure": {"cell": {"a": 18.846, "b": 4.266, "c": 8.687, "beta": 104.04}, "sites": [["Y", "4i", 0.1656, 0, 0.1067], ["Y", "4i", 0.1744, 0, 0.5667], ["Y", "4i", 0.491, 0, 0.7522], ["Sn", "2a", 0, 0, 0], ["Ge", "4i", 0.3323, 0, 0.6642], ["Te", "2c", 0, 0, 0.5], ["Te", "4i", 0.3351, 0, 0.1673]], "relaxed_in": "r²SCAN+rVV10", "starting_structure": "a calculated one from the Alexandria database"}, "ground_state": {"method": "r²SCAN+rVV10", "program": "dft", "energy_above_hull_meV_per_atom": 12, "magnetic_order": "none"}, "notes_on_the_results": {"notes": ["At Ge, a coarser mesh of k-points changes the gradient by 7%.", "By Löwdin's projections, Ge's p orbital along the axis of Vzz holds 1.18 electrons, and the two across it 1.14 each on average. These counts move charge from anions to cations, so they compare only between sites with like neighbours, and to about 0.03 electron. In our tests an imbalance of under 0.2 electron followed the gradient poorly.", "At Y1, Y2, Y3, Sn, Te1 and Te2, a coarser mesh of k-points may change the gradient by up to a quarter, or by 0.04 × 10²¹ V/m² where it is small.", "Where the asymmetry is near 1, Vzz's sign and axis say little."]}, "run_times": {"this_property": ["r²SCAN+rVV10 single point with electric field gradients, 2 runs (12 atoms): 12 s (288 k-points) and 18 s (600 k-points) on 16 vCPUs (AMD EPYC).", "r²SCAN+rVV10 single point (12 atoms, 288 k-points): 15 s on 16 vCPUs (AMD EPYC).", "Together these used 12 vCPU-minutes."]}}